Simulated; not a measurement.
{"formula": "Ir6Zn5Ga", "space_group": "Immm", "property": "Bader charges", "method": {"name": "r²SCAN, with Bader's analysis of the density", "program": "our DFT code", "known_error": "In our tests on over 100 crystals, our DFT code's and VASP's mean charges of an element differed by 0.01 e in the median, and by about 0.3 e at most, in perchlorates, where our DFT code's match a calculation with all the electrons."}, "notes": ["A Bader charge is not an oxidation state: in a salt it's usually smaller, and in an alloy it also counts how the atoms share the space.", "Our own script averages the atoms' charges, and gives any maximum of the density on a bond between two like atoms of a non-metal or metalloid to those atoms.", "Electrons between the atoms, as in an electride, count as an atom's unless the density has a maximum there.", "The values leave out spin–orbit coupling."], "structure": {"cell": {"a": 4.249, "b": 6.012, "c": 12.748}, "sites": [["Ir", "4g", 0, 0.2534, 0], ["Ir", "8l", 0, 0.2483, 0.3348], ["Zn", "2b", 0, 0.5, 0.5], ["Zn", "4i", 0, 0, 0.1665], ["Zn", "4j", 0.5, 0, 0.3304], ["Ga", "2c", 0.5, 0.5, 0]], "relaxed_in": "r²SCAN", "starting_structure": "a calculated one from the Alexandria database"}, "values": {"mean_charges_e": {"Ir": -0.67, "Zn": 0.63, "Ga": 0.87}, "mean_basin_volumes_Å3": {"Ir": 17.6, "Zn": 9.5, "Ga": 9.6}}, "ground_state": {"method": "r²SCAN", "program": "our DFT code", "energy_above_hull_meV_per_atom": 37, "magnetic_order": "none"}, "run_times": {"this_property": ["Our DFT code, r²SCAN single point with Bader charges (12 atoms, 540 k-points): 35 s on 4 vCPUs (AMD EPYC)."]}}